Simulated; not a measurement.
{"material": "amorphous SiO₂/largely crystalline HfO₂ with an oxide layer of 50% Sm and 50% V", "family": "dipole layers between amorphous silica and largely crystalline hafnia", "design": {"dopant": "Sm", "codopant": "V", "share": 50}, "added_cations_1e14_per_cm2": {"Sm": 3.63, "V": 3.63}, "method": "Learned potentials made this structure. NEP89 quenched the two films, and PET-MAD relaxed them, and then, with every mass set to 25 u, melted the middle of the stack at 5000 K, held it at 3200 K for 4.5 ps, cooled it to 1400 K in 9 ps and then to 100 K, and relaxed it. r²SCAN in our DFT code at 500 eV (PAW, Γ point, dipole correction) then relaxed it for up to 12 steps, towards 0.12 eV/Å. Atoms tagged 0 stayed where the potentials put them, and those tagged 2 moved as one body. The undoped stacks' and crystalline oxides' values were calculated beforehand in our DFT code, with the same PAW files. A threshold shift is the vacuum step of a blank, which is the same stack with a layer of HfO₂, less this stack's. The learned potential is poor for open 4f shells, so it melted Y in place of Sm, and only the DFT relaxation tells the two apart. There Sm is trivalent, with its 4f electrons held in the core, so their levels are left out of the gap.", "check_against_measurements": "This method missed its check: for six elements, differences between mean shifts were 0.32 V off, where 0.25 was allowed and predicting no change gives 0.44. That supports a large change's direction, and not its size. The other quantities are unchecked. No measured shift was compared for Sm. No measured shift was compared for V.", "limits": "There is no silicon channel, gate metal or fixed charge, and the layer was put at the interface by hand. The potentials have no explicit long-range electrostatics. PET-MAD's energies favour large dipoles more than r²SCAN's do, so it probably exaggerates differences between layers. The slab's free faces can set its gap. The melt's height is fixed by an assumed volume for each oxide, which the added thickness mostly repeats.", "note": "This is one small glass. Its step scatters from glass to glass by 0.6 to 1.2 V, depending on the layer, so only the mean of many is a prediction. A state's shares are as our DFT code divides it among the atoms, and another division would give other shares.", "caution": "Some of these results are doubtful; see the notes after them.", "zero_of_the_shifts": "The blank only adds HfO₂ to HfO₂, which should shift nothing, yet its vacuum step lies 0.26 ± 0.05 V from that of the stack with no layer, for an unknown cause. So the zero of these shifts is unsure by about that much, and those from the blank were mostly more negative than the measured ones. This layer's mean shift is negative from the blank and positive from the stack with no layer, so the calculation doesn't show which way it moves a threshold.", "threshold_shift_of_all_cells_V": {"mean": -0.241, "standard_error": 0.066, "cells": 127, "mean_from_the_stack_with_no_layer": 0.026}, "r2SCAN": {"vacuum_step_hafnia_less_silica_eV": -2.674, "slab_gap_eV": 1.397, "highest_filled_state_shares": {"Si": 0.02, "O": 0.94, "Hf": 0.0, "V": 0.0, "Sm": 0.04}, "lowest_empty_state_shares": {"Si": 0.01, "O": 0.23, "Hf": 0.01, "V": 0.74, "Sm": 0.0}, "threshold_shift_V": 0.582, "largest_force_left_eV_per_angstrom": 0.07, "dopants": {"Sm": {"effective_coordination_number": 4.35, "oxygen_bond_angstrom": 2.247, "share_of_its_oxygens_on_Si": 0.61, "share_of_its_oxygens_on_Hf": 0.28}, "V": {"effective_coordination_number": 3.83, "oxygen_bond_angstrom": 1.742, "share_of_its_oxygens_on_Si": 0.29, "share_of_its_oxygens_on_Hf": 0.53}}, "Si_O_Si_bridges": 41, "oxygens_on_one_Si": 14, "O_O_bonds": 0}, "structure_from_the_learned_potentials": {"cell_angstrom": [10.5, 10.5, 30.0], "elements": "Si O Si Si Si O O O O Si O O Si O O O O O Si O O Si O O Si Si O Si O Si O O O O Si O O Si O Si O O O Si Si O Si Si Si O Si O O O Si O O O O O O O O Si O O O O O Si O O O Hf Hf Hf Hf Hf Hf O Hf O Hf O O O O O Hf Hf O O O O Hf O O O Hf O O O O O Hf O O O O Hf Hf Hf Hf O O O O O O O O Hf O Hf O O O Hf O O O O Hf O O O O Hf O Hf O O Hf O V V O V Sm O O O V O Sm O O O O O Sm O O O O Sm O O", "tags": "111101100011101111100011001001100010010001111001001111000110010000110111121221211111212122211222211112121211212212112211112112211122112222221222111111111111111111111111", "positions_angstrom": [[9.159, 8.518, 11.915], [8.221, 9.529, 12.733], [5.392, 7.502, 13.742], [2.7, 7.904, 9.403], [8.864, 7.868, 6.484], [9.236, 3.899, 13.921], [2.267, 7.923, 10.97], [5.533, 2.681, 6.821], [7.373, 4.471, 6.181], [2.384, 2.802, 9.037], [10.301, 2.293, 12.067], [9.177, 4.057, 10.42], [5.063, 5.249, 11.939], [10.433, 10.126, 8.712], [3.535, 9.216, 9.043], [9.097, 1.46, 9.91], [8.534, 8.506, 10.401], [3.394, 1.947, 9.919], [7.546, 7.737, 9.414], [9.747, 3.645, 5.532], [7.304, 3.575, 8.625], [9.928, 2.061, 5.912], [6.349, 4.598, 12.639], [0.163, 9.162, 11.929], [4.35, 5.27, 8.941], [6.373, 3.944, 7.332], [2.274, 0.042, 11.193], [0.784, 9.171, 7.7], [3.167, 4.187, 8.822], [9.959, 2.546, 13.612], [9.377, 1.197, 14.418], [6.188, 0.344, 5.802], [8.029, 0.079, 7.648], [1.421, 7.861, 8.385], [10.024, 2.662, 10.515], [2.064, 2.247, 7.573], [4.922, 0.519, 8.155], [3.606, 9.557, 14.395], [10.311, 8.581, 6.563], [8.949, 4.845, 6.314], [3.718, 6.763, 9.02], [0.931, 2.408, 14.469], [9.196, 7.009, 12.437], [8.387, 4.708, 9.162], [5.011, 9.808, 9.268], [1.906, 10.106, 7.017], [2.13, 1.106, 6.44], [5.1, 1.444, 15.536], [5.07, 1.144, 6.655], [5.334, 5.141, 7.672], [3.65, 0.923, 11.13], [6.852, 7.358, 14.399], [4.964, 0.035, 10.72], [7.644, 6.088, 9.672], [7.746, 10.481, 6.042], [3.649, 1.097, 5.856], [9.071, 6.394, 5.809], [5.133, 5.036, 10.326], [3.649, 4.738, 12.519], [9.815, 1.931, 7.541], [0.899, 1.515, 5.441], [3.696, 0.607, 14.982], [9.45, 4.824, 7.871], [9.256, 0.728, 8.48], [8.181, 7.773, 7.969], [7.981, 8.925, 5.602], [5.256, 6.891, 12.255], [5.06, 9.128, 13.802], [8.751, 1.072, 5.325], [1.75, 9.184, 11.873], [6.137, 8.602, 9.288], [0.959, 2.897, 9.821], [9.018, 0.077, 16.751], [7.026, 9.095, 24.246], [5.394, 7.46, 19.263], [8.776, 6.511, 23.147], [5.273, 1.26, 23.145], [3.454, 4.985, 20.548], [5.274, 6.509, 23.148], [10.06, 8.741, 15.229], [6.863, 4.841, 20.552], [6.966, 0.769, 18.932], [5.519, 2.122, 19.19], [2.419, 2.256, 17.07], [1.773, 10.39, 24.616], [1.834, 3.748, 20.969], [0.029, 5.103, 22.668], [1.736, 6.304, 20.997], [0.025, 9.098, 24.247], [1.774, 6.51, 23.152], [0.021, 10.352, 22.663], [1.762, 1.034, 21.047], [2.769, 4.089, 18.723], [3.522, 10.347, 22.661], [0.025, 3.846, 24.249], [7.026, 2.373, 22.857], [1.772, 2.696, 24.672], [1.764, 8.979, 20.718], [8.723, 7.424, 19.197], [3.38, 8.947, 15.903], [8.744, 5.888, 20.928], [8.776, 7.947, 24.674], [4.897, 7.186, 17.22], [5.274, 10.388, 24.617], [7.062, 10.06, 20.523], [0.026, 7.628, 22.857], [0.05, 6.353, 19.083], [5.319, 6.228, 21.005], [8.772, 10.389, 24.621], [3.476, 10.208, 20.542], [8.776, 1.26, 23.146], [3.525, 9.096, 24.245], [0.041, 10.124, 20.524], [1.774, 7.95, 24.675], [5.333, 0.989, 20.971], [3.849, 1.652, 12.52], [7.026, 10.346, 22.661], [3.524, 7.622, 22.859], [8.902, 8.821, 20.669], [7.002, 6.157, 19.043], [3.473, 1.26, 19.154], [3.071, 0.173, 17.215], [0.024, 2.38, 22.854], [1.635, 2.418, 19.442], [7.033, 8.655, 19.034], [7.026, 7.622, 22.858], [8.772, 5.138, 24.618], [1.747, 7.585, 19.187], [8.798, 0.892, 20.907], [0.319, 0.91, 19.004], [5.275, 2.696, 24.671], [3.521, 5.095, 22.665], [0.143, 5.006, 20.583], [10.311, 3.445, 19.418], [7.022, 5.096, 22.663], [3.524, 2.373, 22.857], [5.272, 5.137, 24.621], [3.523, 3.844, 24.248], [8.776, 2.697, 24.674], [1.772, 1.262, 23.143], [3.183, 9.252, 18.642], [5.275, 7.947, 24.672], [7.025, 3.844, 24.246], [1.774, 5.139, 24.628], [3.536, 3.684, 17.108], [9.903, 9.074, 16.817], [2.415, 9.204, 13.387], [0.096, 1.358, 15.787], [7.759, 9.788, 14.66], [6.452, 0.987, 14.908], [5.077, 3.613, 17.771], [3.169, 5.064, 16.203], [3.54, 6.992, 16.287], [10.038, 2.49, 16.806], [3.073, 3.149, 13.7], [8.754, 7.851, 17.194], [5.123, 8.979, 20.605], [5.048, 3.718, 20.485], [7.312, 3.268, 19.441], [4.112, 6.888, 14.604], [8.865, 1.89, 18.682], [0.114, 8.848, 18.625], [1.11, 0.073, 16.438], [3.528, 6.582, 19.292], [2.062, 7.204, 17.117], [8.025, 5.603, 13.404], [4.96, 0.985, 17.119], [4.49, 2.941, 15.374]]}, "structure_after_r2SCAN": {"cell_angstrom": [10.5, 10.5, 30.0], "elements": "Si O Si Si Si O O O O Si O O Si O O O O O Si O O Si O O Si Si O Si O Si O O O O Si O O Si O Si O O O Si Si O Si Si Si O Si O O O Si O O O O O O O O Si O O O O O Si O O O Hf Hf Hf Hf Hf Hf O Hf O Hf O O O O O Hf Hf O O O O Hf O O O Hf O O O O O Hf O O O O Hf Hf Hf Hf O O O O O O O O Hf O Hf O O O Hf O O O O Hf O O O O Hf O Hf O O Hf O V V O V Sm O O O V O Sm O O O O O Sm O O O O Sm O O", "tags": "111101100011101111100011001001100010010001111001001111000110010000110111121221211111212122211222211112121211212212112211112112211122112222221222111111111111111111111111", "positions_angstrom": [[9.118, 8.48, 11.923], [8.169, 9.46, 12.77], [5.227, 7.324, 13.845], [2.69, 7.896, 9.406], [8.864, 7.868, 6.484], [9.165, 3.701, 14.023], [2.233, 7.889, 10.971], [5.533, 2.681, 6.821], [7.373, 4.471, 6.181], [2.384, 2.802, 9.037], [10.282, 2.257, 12.092], [9.165, 4.052, 10.437], [4.934, 5.202, 11.929], [10.433, 10.126, 8.712], [3.518, 9.223, 9.089], [9.097, 1.458, 9.916], [8.509, 8.492, 10.41], [3.342, 1.911, 9.956], [7.532, 7.731, 9.403], [9.747, 3.645, 5.532], [7.304, 3.575, 8.625], [9.928, 2.061, 5.912], [6.16, 4.525, 12.711], [0.119, 9.136, 11.933], [4.35, 5.27, 8.941], [6.373, 3.944, 7.332], [2.29, -0.005, 11.316], [0.784, 9.171, 7.7], [3.167, 4.187, 8.822], [9.891, 2.365, 13.646], [9.294, 1.009, 14.444], [6.188, 0.344, 5.802], [8.029, 0.079, 7.648], [1.421, 7.861, 8.385], [10.022, 2.657, 10.525], [2.064, 2.247, 7.573], [4.922, 0.519, 8.155], [3.434, 9.382, 14.508], [10.311, 8.581, 6.563], [8.949, 4.845, 6.314], [3.718, 6.763, 9.02], [0.834, 2.197, 14.538], [9.154, 6.973, 12.456], [8.39, 4.704, 9.158], [5.003, 9.812, 9.273], [1.906, 10.106, 7.017], [2.13, 1.106, 6.44], [4.877, 1.254, 15.676], [5.07, 1.144, 6.655], [5.334, 5.141, 7.672], [3.648, 0.897, 11.169], [6.705, 7.198, 14.467], [4.963, 0.029, 10.736], [7.636, 6.081, 9.67], [7.746, 10.481, 6.042], [3.649, 1.097, 5.856], [9.071, 6.394, 5.809], [5.129, 5.037, 10.33], [3.487, 4.705, 12.418], [9.815, 1.931, 7.541], [0.899, 1.515, 5.441], [3.504, 0.43, 15.075], [9.45, 4.824, 7.871], [9.256, 0.728, 8.48], [8.181, 7.773, 7.969], [7.981, 8.925, 5.602], [5.08, 6.83, 12.323], [4.913, 8.955, 13.972], [8.751, 1.072, 5.325], [1.709, 9.118, 11.904], [6.124, 8.601, 9.291], [0.956, 2.917, 9.839], [8.871, -0.142, 16.784], [6.804, 8.729, 24.407], [5.18, 7.15, 19.424], [8.554, 6.145, 23.308], [5.052, 0.893, 23.305], [3.228, 4.678, 20.697], [5.052, 6.142, 23.309], [9.956, 8.422, 15.384], [6.649, 4.536, 20.706], [6.7, 0.446, 19.079], [5.282, 1.828, 19.374], [2.211, 2.006, 17.226], [1.551, 10.024, 24.776], [1.615, 3.43, 21.15], [-0.193, 4.736, 22.829], [1.519, 5.981, 21.148], [-0.196, 8.732, 24.408], [1.552, 6.143, 23.312], [-0.2, 9.986, 22.824], [1.54, 0.704, 21.21], [2.517, 3.812, 18.896], [3.301, 9.981, 22.821], [-0.196, 3.479, 24.41], [6.804, 2.006, 23.018], [1.551, 2.33, 24.833], [1.543, 8.648, 20.868], [8.51, 7.138, 19.302], [3.194, 8.743, 16.009], [8.526, 5.558, 21.099], [8.554, 7.58, 24.835], [4.682, 6.98, 17.368], [5.052, 10.022, 24.778], [6.842, 9.751, 20.67], [-0.196, 7.262, 23.018], [-0.169, 6.056, 19.229], [5.098, 5.908, 21.162], [8.551, 10.022, 24.782], [3.246, 9.892, 20.688], [8.554, 0.894, 23.307], [3.304, 8.729, 24.406], [-0.172, 9.81, 20.665], [1.553, 7.583, 24.836], [5.114, 0.662, 21.138], [3.871, 1.622, 12.568], [6.805, 9.979, 22.822], [3.302, 7.255, 23.02], [8.697, 8.496, 20.796], [6.792, 5.849, 19.191], [3.258, 0.973, 19.325], [2.851, -0.075, 17.356], [-0.197, 2.014, 23.015], [1.427, 2.124, 19.614], [6.808, 8.348, 19.192], [6.804, 7.256, 23.018], [8.55, 4.772, 24.779], [1.53, 7.287, 19.314], [8.58, 0.554, 21.054], [0.143, 0.6, 19.143], [5.053, 2.33, 24.832], [3.299, 4.729, 22.826], [-0.079, 4.699, 20.733], [10.103, 3.141, 19.579], [6.801, 4.73, 22.824], [3.302, 2.006, 23.018], [5.051, 4.771, 24.782], [3.302, 3.478, 24.409], [8.555, 2.33, 24.835], [1.55, 0.895, 23.304], [2.938, 8.996, 18.786], [5.053, 7.581, 24.832], [6.803, 3.478, 24.407], [1.553, 4.773, 24.788], [3.321, 3.447, 17.265], [9.732, 8.838, 16.93], [2.293, 9.026, 13.455], [-0.013, 1.153, 15.83], [7.512, 9.554, 14.722], [6.255, 0.853, 15.069], [4.832, 3.374, 17.992], [2.997, 4.87, 16.392], [3.349, 6.788, 16.408], [9.932, 2.271, 16.866], [2.968, 3.128, 13.732], [8.534, 7.655, 17.328], [4.89, 8.66, 20.754], [4.821, 3.411, 20.668], [7.078, 2.955, 19.621], [3.987, 6.664, 14.733], [8.651, 1.588, 18.707], [-0.089, 8.568, 18.758], [0.925, -0.169, 16.532], [3.313, 6.287, 19.437], [1.865, 6.997, 17.232], [7.98, 5.464, 13.418], [4.726, 0.755, 17.249], [4.284, 2.763, 15.572]]}, "notes_on_the_results": {"known_limit": "Where our DFT code holds a lanthanide's 4f shell in the core, it uses pslibrary's PAW files with an added f projector. That projector was set by agreement with VASP, so a repeat in VASP isn't wholly independent. "}, "run_times": ["melt and quench of 2 cells with the learned potential PET-MAD, 64 runs (168 atoms): 2,203 to 5,305 s each on 4 vCPUs (AMD EPYC, Intel Xeon).", "r²SCAN relaxation in our DFT code, 128 runs (168 atoms): 153 to 782 s each on 16 vCPUs (AMD EPYC, Intel Xeon).", "HSE06 single point in our DFT code, 4 runs (168 atoms): 536 to 917 s each on 16 vCPUs (AMD EPYC)."]}